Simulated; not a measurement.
{"formula": "PbCuAsS3", "space_group": "Pmn2_1", "property": "each d shell's own U and V, and the gap and moments with them", "method": {"name": "linear response for U and V in r²SCAN, starting from the crystal as relaxed in r²SCAN", "program": "dft", "settings": {"element": "Cu"}, "run_in": "r²SCAN+U+V", "as_run": ["Linear response in the DFT code, in r²SCAN, gives this crystal no U. Cu has a full d shell, with every orbital at least 96% filled, and a full shell barely responds to a shift of its levels, so that a U from it would mean nothing."], "in_general": "U, the repulsion within a d shell, and V, that with the ligands' p shells, come from their occupations' response to shifted levels, self-consistently in r²SCAN, on the ground state's structure and magnetic order. A U belongs to its functional and orbitals, here the 2+ ions'. Gaps missed measured ones by 0.4 eV on average in chlorides, bromides and chalcogenides, and 1 in oxides. MnF₂'s is over 3 eV too narrow. The DFT code calculates the states, their responses and each U and V. Our own scripts take means, gaps and orbitals' shares from its outputs, and the middle of any V that it gives only as a range."}, "values": {"mean_U_by_linear_response_in_r²SCAN_in_eV": null, "mean_V_to_the_ligands_by_linear_response_in_r²SCAN_in_eV": null, "band_gap_by_r²SCAN+U+V_in_eV": null, "band_gap_by_r²SCAN+U_with_its_own_U_and_no_V_in_eV": null, "largest_moment_of_an_atom_by_r²SCAN+U+V_in_μB": null}, "structure": {"cell": {"a": 7.615, "b": 8.148, "c": 8.954}, "sites": [["Pb", "2a", 0, 0.0485, 0], ["Pb", "2a", 0, 0.419, 0.308], ["Cu", "4b", 0.239, 0.226, 0.7304], ["As", "2a", 0, -0.0002, 0.4667], ["As", "2a", 0, 0.5671, 0.8814], ["S", "2a", 0, 0.2472, 0.5828], ["S", "2a", 0, 0.7177, 0.1], ["S", "4b", 0.2249, 0.0467, 0.3039], ["S", "4b", 0.2279, 0.3953, 0.9373]], "relaxed_in": "r²SCAN", "starting_structure": "a measured one from the Crystallography Open Database"}, "notes_on_the_results": {"notes": ["Linear response in the DFT code, in r²SCAN, gives this crystal no U. Cu has a full d shell, with every orbital at least 96% filled, and a full shell barely responds to a shift of its levels, so that a U from it would mean nothing."]}, "run_times": {"this_calculation": ["r²SCAN+U+V ground state (24 atoms, 4 k-points): 8 s on 32 vCPUs (Intel Xeon)."]}}